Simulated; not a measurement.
{"formula": "SrAg2ZnSn", "space_group": "Imm2", "property": "Bader charges", "method": {"name": "r²SCAN, with Bader's analysis of the density", "program": "our DFT code", "known_error": "In our tests on over 100 crystals, our DFT code's and VASP's mean charges of an element differed by 0.01 e in the median, and by about 0.3 e at most, in perchlorates, where our DFT code's match a calculation with all the electrons."}, "notes": ["Sites are numbered by element in the order of the structure's list, and are given only where an element's atoms differ by 0.05 e or more.", "A Bader charge is not an oxidation state: in a salt it's usually smaller, and in an alloy it also counts how the atoms share the space.", "Our own script averages the atoms' charges, and gives any maximum of the density on a bond between two like atoms of a non-metal or metalloid to those atoms.", "Electrons between the atoms, as in an electride, count as an atom's unless the density has a maximum there.", "The values leave out spin–orbit coupling."], "values": {"mean_charges_e": {"Sr": 1.43, "Ag": -0.48, "Zn": -0.18, "Sn": -0.28}, "charges_of_unlike_sites_e": {"Ag1": -0.61, "Ag2": -0.36}, "mean_basin_volumes_Å3": {"Sr": 20.4, "Ag": 24.6, "Zn": 19.5, "Sn": 28.0}}, "structure": {"cell": {"a": 4.504, "b": 4.608, "c": 11.285}, "sites": [["Sr", "2a", 0, 0, 0], ["Ag", "2a", 0, 0, 0.3906], ["Ag", "2b", 0, 0.5, 0.7369], ["Zn", "2a", 0, 0, 0.6171], ["Sn", "2b", 0, 0.5, 0.2496]], "relaxed_in": "r²SCAN", "starting_structure": "a calculated one from the Alexandria database"}, "ground_state": {"method": "r²SCAN", "program": "our DFT code", "energy_above_hull_meV_per_atom": 73, "magnetic_order": "none"}, "run_times": {"this_property": ["Our DFT code, r²SCAN single point with Bader charges (5 atoms, 864 k-points): 29 s on 4 vCPUs (AMD EPYC)."]}}